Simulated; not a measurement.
{"material": "amorphous P₀.₉Sc₀.₁O₂.₄ on 4H-SiC", "family": "amorphous insulators on GaN and silicon carbide", "design": {"channel": "4H-SiC", "host": "P", "guest": "Sc", "share": 0.1, "nitrogen": 0}, "what": "one cell of amorphous P₀.₉Sc₀.₁O₂.₄", "formula": "Sc3O77P29", "method": "Quenched from the melt with the learned potential PET-MAD, which also gave the vibrations, and relaxed with its cell in r²SCAN (our DFT code). The gap with vibrations is from one snapshot, so its difference from the gap at rest is noisy. A gap is at Γ. It passes over one filled level for every 20 anions, and up to as many empty ones that are spread over fewer than ten atoms. The optical permittivity is from r²SCAN in VASP.", "check_against_measurements": {"summary": "Barriers for holes were compared with 18 photoemission values from three groups, mostly of simple oxides on GaN. A change of insulator within one group's values was 0.63 eV off, against 1.03 eV for predicting no change, but among the metal oxides alone it was hardly better than predicting no change. Barriers for electrons failed the same check (1.6 eV off, no better than no change), and oxynitrides, the interface's own dipole and the other properties are unchecked.", "properties": {"barrier for holes": {"bar": "missed, with an error in a change of 0.63 eV, where 0.5 was allowed and predicting no change gives 1.03", "least_change_taken_as_resolved": "0.65 eV"}}, "failed": {"barrier for electrons": "an error in a change of 1.63 eV, against a bar of 0.50 and 1.60 for predicting no change"}}, "known_limit": "Against 12 measured cases on GaN and SiC, ten of this method's conduction edges were within about 0.8 eV, as often high as low. MgO's was about 3 eV too low, and that of an oxide of Al and Ti 1.5 eV too high. So a change in the barrier for electrons between insulators was no better than predicting none.", "caveats": ["By our own rule, a cell is partly crystallised if its cations' strongest Bragg peak is over half a perfect crystal's. Glassy ones have 0.15 to 0.4 of it, and some lie between.", "The hybrid's gaps of these glasses can miss those of real films by about 2 eV either way. Silica's is 9.9 eV against a measured 8.9 (Afanas'ev and Stesmans, 2000), and MgO's barriers on GaN are 2.3 eV for holes and 0.1 for electrons, against a measured 1.2 and 2.8 (Supardan and colleagues, 2019)."], "quench_ps": 14.4, "partly_crystallised": false, "density_g_cm3": 1.928, "optical_permittivity_zz": 2.026, "gap_ev": {"r2scan": 5.264, "hse06": 6.722, "dielectric_dependent_pbe0": 10.393, "dielectric_dependent_pbe0_with_vibrations": 9.175}, "cations": {"P": {"anions_around": 4.0, "median_bond_angstrom": 1.578}, "Sc": {"anions_around": 6.333, "median_bond_angstrom": 2.161}}, "largest_force_left_ev_angstrom": 0.025, "structure_from_learned_potential": {"lattice_angstrom": [[12.551, 0.0, 0.0], [0.0, 12.551, 0.0], [0.0, 0.0, 12.551]], "sites_fractional": [["P", 0.8445, 0.2451, 0.5858], ["O", 0.5358, 0.3956, 0.9143], ["O", 0.1314, 0.5905, 0.6769], ["O", 0.2462, 0.4741, 0.796], ["P", 0.015, 0.1713, 0.9008], ["O", 0.0733, 0.4101, 0.7051], ["O", 0.2351, 0.8797, 0.423], ["P", 0.9423, 0.8927, 0.4853], ["O", 0.2622, 0.2317, 0.1465], ["O", 0.2902, 0.1487, 0.9645], ["O", 0.7198, 0.1207, 0.8467], ["O", 0.1998, 0.4877, 0.4748], ["O", 0.882, 0.1397, 0.5248], ["P", 0.4691, 0.4102, 0.0234], ["O", 0.0731, 0.1875, 0.1928], ["P", 0.0455, 0.6553, 0.6145], ["O", 0.5076, 0.7531, 0.6436], ["O", 0.1385, 0.9175, 0.2302], ["O", 0.8016, 0.0488, 0.9993], ["O", 0.3777, 0.4837, 0.9947], ["O", 0.9867, 0.2176, 0.0022], ["O", 0.0074, 0.8671, 0.7405], ["O", 0.3354, 0.9695, 0.1858], ["O", 0.0764, 0.5331, 0.8694], ["P", 0.2869, 0.5653, 0.4098], ["O", 0.0491, 0.2496, 0.8086], ["P", 0.0779, 0.4925, 0.4481], ["O", 0.984, 0.9747, 0.0381], ["O", 0.0779, 0.5152, 0.3205], ["O", 0.3326, 0.7833, 0.5636], ["O", 0.1115, 0.0923, 0.8942], ["O", 0.2277, 0.6685, 0.3968], ["P", 0.6885, 0.6081, 0.8679], ["P", 0.8147, 0.0452, 0.874], ["O", 0.6957, 0.4822, 0.8331], ["P", 0.3871, 0.7709, 0.6754], ["P", 0.8584, 0.1034, 0.4064], ["O", 0.3385, 0.6941, 0.7462], ["O", 0.2753, 0.5054, 0.2921], ["O", 0.8899, 0.1092, 0.1659], ["O", 0.8884, 0.3788, 0.7962], ["P", 0.8052, 0.8038, 0.1499], ["O", 0.1077, 0.764, 0.598], ["O", 0.845, 0.7704, 0.0307], ["P", 0.6183, 0.7338, 0.7004], ["P", 0.2903, 0.2571, 0.0256], ["O", 0.2198, 0.1583, 0.3312], ["O", 0.3394, 0.9826, 0.5508], ["O", 0.7046, 0.7717, 0.1934], ["P", 0.2287, 0.9407, 0.153], ["P", 0.9439, 0.7004, 0.0766], ["O", 0.5932, 0.6429, 0.7841], ["P", 0.9805, 0.3348, 0.7434], ["O", 0.0406, 0.6054, 0.4988], ["O", 0.9455, 0.5861, 0.0656], ["P", 0.6744, 0.1855, 0.7449], ["O", 0.1603, 0.3438, 0.2787], ["O", 0.8598, 0.8588, 0.5625], ["O", 0.2163, 0.6556, 0.0089], ["O", 0.04, 0.9452, 0.5543], ["Sc", 0.819, 0.7866, 0.7197], ["P", 0.9507, 0.2054, 0.2225], ["O", 0.2294, 0.8386, 0.0725], ["O", 0.8175, 0.9401, 0.8244], ["O", 0.1565, 0.4802, 0.1302], ["O", 0.6592, 0.8325, 0.7559], ["O", 0.2612, 0.9592, 0.8963], ["P", 0.6597, 0.3773, 0.8912], ["P", 0.3117, 0.984, 0.6719], ["O", 0.915, 0.7506, 0.1942], ["O", 0.3921, 0.5544, 0.4539], ["O", 0.3109, 0.0874, 0.7215], ["O", 0.9209, 0.1071, 0.844], ["O", 0.7892, 0.3252, 0.5253], ["P", 0.8869, 0.0129, 0.087], ["O", 0.1925, 0.9266, 0.6779], ["P", 0.3447, 0.8777, 0.473], ["P", 0.168, 0.4653, 0.245], ["O", 0.9576, 0.2704, 0.6378], ["P", 0.1829, 0.2235, 0.2444], ["O", 0.4076, 0.2889, 0.0237], ["P", 0.2145, 0.0471, 0.9532], ["O", 0.951, 0.1621, 0.3427], ["O", 0.7861, 0.1942, 0.6847], ["O", 0.9062, 0.9861, 0.4098], ["O", 0.0476, 0.7616, 0.0391], ["P", 0.1341, 0.5024, 0.7701], ["O", 0.9931, 0.8133, 0.4114], ["O", 0.179, 0.0293, 0.0712], ["Sc", 0.2226, 0.5012, 0.9665], ["O", 0.909, 0.3109, 0.2076], ["O", 0.788, 0.6638, 0.8253], ["O", 0.3836, 0.8921, 0.7201], ["O", 0.0115, 0.4042, 0.4794], ["O", 0.5909, 0.1316, 0.6875], ["O", 0.649, 0.2992, 0.787], ["O", 0.7519, 0.1136, 0.3651], ["P", 0.0837, 0.8788, 0.6527], ["O", 0.6556, 0.6184, 0.9783], ["O", 0.7229, 0.3304, 0.9751], ["P", 0.1656, 0.7331, 0.0824], ["O", 0.1527, 0.7019, 0.1976], ["O", 0.2126, 0.3329, 0.9792], ["O", 0.9407, 0.6666, 0.6641], ["O", 0.4427, 0.8702, 0.4136], ["O", 0.7055, 0.7023, 0.6243], ["O", 0.5309, 0.42, 0.1198], ["Sc", 0.1386, 0.7931, 0.3353], ["O", 0.8219, 0.9307, 0.1562]]}, "structure_after_r2scan": {"lattice_angstrom": [[12.035, 0.418, 0.967], [0.418, 12.479, -0.125], [0.967, -0.125, 13.087]], "sites_fractional": [["P", 0.8779, 0.2439, 0.6043], ["O", 0.529, 0.4321, 0.9118], ["O", 0.149, 0.5627, 0.6787], ["O", 0.2554, 0.4652, 0.8067], ["P", 0.0315, 0.1465, 0.9029], ["O", 0.1092, 0.3776, 0.7151], ["O", 0.2911, 0.8812, 0.3929], ["P", 0.9839, 0.8826, 0.4884], ["O", 0.2672, 0.2255, 0.122], ["O", 0.3029, 0.1381, 0.9464], ["O", 0.7424, 0.1596, 0.8737], ["O", 0.2492, 0.4865, 0.4372], ["O", 0.9205, 0.1469, 0.5255], ["P", 0.4397, 0.4179, 0.0127], ["O", 0.0655, 0.1951, 0.1788], ["P", 0.0694, 0.6418, 0.6285], ["O", 0.54, 0.7425, 0.6185], ["O", 0.103, 0.9314, 0.2295], ["O", 0.792, 0.0669, 0.018], ["O", 0.3359, 0.4876, 0.9986], ["O", 0.9895, 0.2086, 0.9962], ["O", 0.9923, 0.8668, 0.7398], ["O", 0.2951, 0.8615, 0.1663], ["O", 0.0566, 0.5137, 0.8648], ["P", 0.328, 0.547, 0.3431], ["O", 0.0802, 0.2101, 0.8045], ["P", 0.1184, 0.4873, 0.4558], ["O", 0.9758, 0.9821, 0.0575], ["O", 0.0848, 0.5076, 0.3421], ["O", 0.3774, 0.7865, 0.528], ["O", 0.1309, 0.0582, 0.903], ["O", 0.2753, 0.6598, 0.3465], ["P", 0.6661, 0.6434, 0.8729], ["P", 0.8136, 0.056, 0.8957], ["O", 0.7027, 0.5172, 0.8391], ["P", 0.4092, 0.7689, 0.6385], ["P", 0.8789, 0.093, 0.4293], ["O", 0.3424, 0.6946, 0.7], ["O", 0.2799, 0.4871, 0.2457], ["O", 0.8674, 0.1343, 0.1748], ["O", 0.9097, 0.3478, 0.815], ["P", 0.7168, 0.8617, 0.1472], ["O", 0.134, 0.7489, 0.6161], ["O", 0.7932, 0.8112, 0.0422], ["P", 0.6364, 0.7391, 0.6884], ["P", 0.2875, 0.2506, 0.0033], ["O", 0.2142, 0.1334, 0.2919], ["O", 0.3204, 0.9844, 0.5451], ["O", 0.5987, 0.8889, 0.1532], ["P", 0.1898, 0.9124, 0.136], ["P", 0.8498, 0.7152, 0.1044], ["O", 0.5862, 0.6726, 0.7849], ["P", 0.0119, 0.3033, 0.7526], ["O", 0.0781, 0.6014, 0.5133], ["O", 0.8528, 0.6045, 0.0713], ["P", 0.691, 0.2074, 0.7759], ["O", 0.1609, 0.3306, 0.273], ["O", 0.8891, 0.8482, 0.563], ["O", 0.1226, 0.6445, 0.0114], ["O", 0.0713, 0.9311, 0.5603], ["Sc", 0.8299, 0.7975, 0.7238], ["P", 0.9371, 0.211, 0.2344], ["O", 0.147, 0.8327, 0.0546], ["O", 0.7906, 0.9552, 0.8484], ["O", 0.1203, 0.4696, 0.1427], ["O", 0.6609, 0.8499, 0.7232], ["O", 0.3097, 0.9378, 0.8948], ["P", 0.6634, 0.4137, 0.8956], ["P", 0.3078, 0.9798, 0.6644], ["O", 0.7676, 0.7632, 0.2082], ["O", 0.4451, 0.5189, 0.3445], ["O", 0.2994, 0.0809, 0.7207], ["O", 0.9411, 0.0794, 0.8582], ["O", 0.8306, 0.3418, 0.5672], ["P", 0.8676, 0.0315, 0.1038], ["O", 0.1923, 0.9158, 0.6962], ["P", 0.3824, 0.8944, 0.4567], ["P", 0.16, 0.4532, 0.2419], ["O", 0.994, 0.2444, 0.6496], ["P", 0.1786, 0.2126, 0.2231], ["O", 0.4043, 0.2925, 0.9809], ["P", 0.2436, 0.028, 0.9474], ["O", 0.9508, 0.148, 0.3364], ["O", 0.7998, 0.1839, 0.6902], ["O", 0.9509, 0.9822, 0.4249], ["O", 0.9659, 0.7594, 0.12], ["P", 0.1435, 0.4816, 0.7739], ["O", 0.0535, 0.8055, 0.4134], ["O", 0.2064, 0.017, 0.068], ["Sc", 0.177, 0.491, 0.9737], ["O", 0.8923, 0.3208, 0.2475], ["O", 0.7713, 0.7028, 0.8418], ["O", 0.3992, 0.8903, 0.6858], ["O", 0.0704, 0.3968, 0.5082], ["O", 0.5921, 0.1583, 0.7547], ["O", 0.6822, 0.3311, 0.7961], ["O", 0.76, 0.0911, 0.4285], ["P", 0.0914, 0.8681, 0.6592], ["O", 0.6028, 0.6528, 0.9764], ["O", 0.7123, 0.3736, 0.9822], ["P", 0.0971, 0.7253, 0.0978], ["O", 0.1344, 0.7001, 0.1985], ["O", 0.1936, 0.3198, 0.9744], ["O", 0.9553, 0.6601, 0.6842], ["O", 0.496, 0.9186, 0.4171], ["O", 0.7442, 0.6862, 0.6339], ["O", 0.4806, 0.4124, 0.1104], ["Sc", 0.2028, 0.8004, 0.3047], ["O", 0.7864, 0.9622, 0.1762]]}, "run_times": ["r²SCAN and HSE06 on the channel's crystal in our DFT code (8 atoms): 8 s on 16 vCPUs (Intel Xeon).", "melt, quench and vibrations of the glass with PET-MAD, 6 runs (109 atoms): 1,900 to 3,343 s each on 4 vCPUs (AMD EPYC).", "r²SCAN relaxation of the glass in our DFT code, 5 runs (109 atoms): 352 to 1,828 s each on 16 vCPUs (AMD EPYC, Intel Xeon).", "levels of the glass in our DFT code, once with HSE06 and twice with dielectric-dependent PBE0, 5 runs (109 atoms): 217 to 313 s each on 16 vCPUs (AMD EPYC).", "r²SCAN relaxation of the glass in our DFT code, with no result: 1,020 s on 16 vCPUs (AMD EPYC).", "melt and quench of the insulator on the channel with PET-MAD, 10 runs (282 atoms): 973 to 2,030 s each on 16 vCPUs (AMD EPYC, Intel Xeon).", "r²SCAN relaxation of the stack in our DFT code, 10 runs (378 atoms): 335 to 942 s each on 16 vCPUs (AMD EPYC, Intel Xeon)."]}